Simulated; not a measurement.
{"formula": "Sr8P5Br", "space_group": "I-4", "property": "relaxed structure and formation energy", "method": {"name": "r²SCAN+rVV10", "program": "dft"}, "notes": ["A learned potential took the relaxation's first steps, and DFT finished it. No distortion of lower symmetry was looked for, except any that an order of spins or orbitals brings, so the crystal may be unstable against one.", "The hull is built from a list of measured and predicted phases of these elements, in the same method. Most of those were relaxed by a learned potential and then loosely by DFT, which in a few left the potential's cell as it was.", "A label such as Sr1 counts that element's sites, in the structure's order.", "Our list of phases has no other structure of this formula, so none was compared.", "The gap in r²SCAN+rVV10 is typically 20 to 30% too narrow, by our tests."], "structure": {"cell": {"a": 9.292, "c": 9.235}, "sites": [["Sr", "8g", 0.0681, 0.3091, 0.9311], ["Sr", "8g", 0.0741, 0.1686, 0.3088], ["P", "2a", 0, 0, 0], ["P", "8g", 0.1335, 0.2473, 0.6207], ["Br", "2c", 0, 0.5, 0.25]], "relaxed_in": "r²SCAN+rVV10", "before_relaxation": {"source": "a calculated one from the Alexandria database", "space_group": "I-4", "cell": {"a": 9.387, "c": 9.321}, "sites": [["Sr", "8g", 0.0653, 0.3061, 0.9289], ["Sr", "8g", 0.073, 0.1701, 0.3115], ["P", "2a", 0, 0, 0], ["P", "8g", 0.1342, 0.2467, 0.6211], ["Br", "2c", 0, 0.5, 0.25]]}}, "values": {"formation_energy_eV_per_atom": -1.458, "energy_above_hull_meV_per_atom": 0, "cohesive_energy_eV_per_atom": 3.94, "band_gap_eV": 1.9, "gap_is_direct": true, "least_direct_gap_eV": 1.9, "density_g_per_cm3": 3.9, "volume_Å3_per_atom": 28.48, "magnetic_order": "none", "dimensions_of_bonding": 3, "is_polar": false, "nearest_neighbours_Å": {"Sr–P": 2.99, "Sr–Br": 3.2}, "neighbours": {"Sr1": "5 P at 2.99 to 3.50 Å, 1 Br at 3.50 Å and 1 Sr at 3.52 Å [SrP₅Br octahedron, uneven bonds, angles 77 to 108°]", "Sr2": "5 P at 3.02 to 3.33 Å and 1 Br at 3.20 Å [SrP₅Br octahedron, uneven bonds, angles 80 to 110°]", "P1": "8 Sr (4 at 3.01 and 4 at 3.33 Å)", "P2": "8 Sr at 2.99 to 3.50 Å", "Br": "8 Sr (4 at 3.20 and 4 at 3.50 Å)"}, "shortest_distances_of_other_pairs_Å": {"Sr–Sr": 3.42}, "lowest_mixture_of_other_formulas": [{"formula": "Sr3P2", "space_group": "I-42d", "share_of_atoms": 0.714, "formation_energy_eV_per_atom": -1.271, "structure_is_from": "the Materials Project"}, {"formula": "Sr2PBr", "space_group": "R-3m", "share_of_atoms": 0.286, "formation_energy_eV_per_atom": -1.83, "structure_is_from": "Alexandria"}], "energy_above_that_mixture_meV_per_atom": -27}, "notes_on_the_results": {"notes": ["Through its 5 P and 1 Br, each Sr shares faces with 5 Sr, edges with 6 Sr, and corners with 15 Sr (Sr–P/Br–Sr 127 to 164°).", "The formation energy is relative to fcc Sr (ferromagnetic in r²SCAN+rVV10, unlike the real metal; the moments lower that metal by about 8 meV per Sr atom), black P (measured enthalpies usually start from red P or else from white P, which lies higher) and solid Br₂.", "The relaxed crystal is itself among the listed phases, one built by analogy with a form of Ba₈P₅Br.", "No moments survive from a start with parallel spins.", "The band gap is direct, at Γ."], "on_the_method": {"known_error": "On compounds with a large volume per atom in our tests, it missed measured formation enthalpies by 0.06 eV per atom and volumes by 1.7% on average. Its competing phases and elements may have used any of our builds. Put on one zero, their energies agreed within 0.13 meV per atom in nine of ten, but about one magnetic run in fifty ended in another state."}}, "run_times": {"relaxation_and_ground_state": ["The learned potential PET-MAD, first guess at the structure, which DFT may not use (14 atoms): 8 s on 4 vCPUs (AMD EPYC).", "r²SCAN+rVV10 single point, 2 runs (14 atoms): 21 s (3×3×3 k-mesh, spin-polarised) and 27 s (96 k-points) on 4 vCPUs (Intel Xeon).", "r²SCAN+rVV10 relaxation (14 atoms, 3×3×3 k-mesh, 4 steps): 11 s on 16 vCPUs (Intel Xeon).", "r²SCAN+rVV10 single point with band energies (14 atoms, 3×3×3 k-mesh, bands at 46 k-points): 14 s on 16 vCPUs (Intel Xeon).", "r²SCAN+rVV10 single point with band energies (14 atoms, 3×3×3 k-mesh, bands at 3 k-points): 16 s on 4 vCPUs (Intel Xeon).", "Together these used 11 vCPU-minutes."]}}